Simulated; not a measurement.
{"formula": "BiMn2O5", "space_group": "Pbam", "property": "the elastic constants, and the bulk, shear and Young's moduli, in HSE06+D3", "method": {"name": "small strains in HSE06, starting from the crystal as relaxed in HSE06+D3", "program": "dft", "run_in": "HSE06+D3", "as_run": ["The DFT code strained the relaxed crystal in HSE06+D3. Its stresses aren't corrected for its coarse k-mesh, since r²SCAN may not hold this insulator's state."], "by_quantity": ["bulk modulus: HSE06+D3, Hill's mean"], "in_general": "The crystal is relaxed in HSE06, with D3 dispersion if its ground state is in HSE06+D3 or has layers, chains or molecules, and strained slightly along each independent direction, in its magnetic order. Each cell's atoms are relaxed on a coarse k-mesh, and r²SCAN's change of stress on a fine one corrects for that, except in magnetic, correlated or nearly gapless insulators. The moduli are Hill's means at 0 K. The DFT code relaxes the crystal and each strained cell's atoms, and gives the stresses. Our own scripts combine them and fit the constants."}, "notes": ["The DFT code strained the relaxed crystal in HSE06+D3. Its stresses aren't corrected for its coarse k-mesh, since r²SCAN may not hold this insulator's state."], "structure": {"cell": {"a": 7.493, "b": 8.486, "c": 5.699}, "sites": [["Bi", "4g", 0.1578, 0.3343, 0], ["Mn", "4e", 0, 0, 0.2597], ["Mn", "4h", 0.0921, 0.6497, 0.5], ["O", "4f", 0, 0.5, 0.2849], ["O", "4g", 0.1539, 0.0549, 0], ["O", "4h", 0.1433, 0.0732, 0.5], ["O", "8i", 0.1122, 0.8009, 0.2538]], "relaxed_in": "HSE06+D3", "starting_structure": "a measured one from the Crystallography Open Database"}, "values": {"bulk_modulus_in_HSE06+D3_in_GPa": 155, "shear_modulus_in_HSE06+D3_in_GPa": 79, "Young's_modulus_in_HSE06+D3_in_GPa": 203}, "notes_on_the_results": {"notes": ["Elastic constants in GPa (atoms relaxed under strains of about 1%, x along a and y in the plane of a and b): C₁₁ = 171, C₁₂ = 113, C₁₃ = 92.5, C₂₂ = 333, C₂₃ = 131, C₃₃ = 308, C₄₄ = 88.4, C₅₅ = 82.2, C₆₆ = 75.9.", "A polycrystal, by Hill's mean: bulk modulus 155 GPa, shear modulus 79.0 GPa, Young's modulus 203 GPa, Poisson's ratio 0.28."]}, "run_times": {"this_calculation": ["HSE06+D3 relaxation in a fixed cell for the elastic constants, 7 runs (64 atoms, 6 k-points, spin-polarised): from 96 s to 3.8 min (both of those: 6 steps) on 32 vCPUs, summing to 17 min."]}}